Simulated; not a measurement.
{"material": "Hf0.5Zr0.5O2 with Y on 3.12% of the cation sites and Ta on 3.12% of the cation sites, stress-free", "wanted": "its permittivity, stiffness and piezoelectric constants", "series": ["Hf0.5Zr0.5O2 with 1 X on cation sites and 1 Ta on cation sites, in a cell of 32 formula units, stress-free: the element X changes", "Hf0.5Zr0.5O2 with 1 Y on cation sites and 1 X on cation sites, in a cell of 32 formula units, stress-free: the element X changes", "Fluorite oxides with 1 Y on cation sites and 1 Ta on cation sites, in a cell of 32 formula units, stress-free: the host changes", "Hf0.5Zr0.5O2 with n Y on cation sites and n Ta on cation sites, in a cell of 32 formula units, stress-free: the number n changes"], "method": "Plane-wave PAW DFT in our DFT code, at 0 K, in a neutral periodic cell of 32 formula units, Hf15Zr15YTaO64, with a smooth cutoff centred at 570 eV (510 in HSE06). Structures were searched with the learned potential PET-MAD, and relaxed on the forces of r²SCAN+rVV10. The cations are in one fixed quasi-random arrangement. The search for the tetragonal phase leans against forms in which Hf and Zr lose their eighth bond, so such a form can lie lower. The cell's edges are relaxed and its angles held, but for the monoclinic one. Values in r²SCAN, PBEsol, LDA and HSE06 are each relaxed again in that functional, on its own lattice. Gaps are between the last filled and the first empty level on four k-points that include Γ, after a search for lower electronic states. Optical permittivities and Born charges are by perturbation theory, on k-points that our DFT code refines. The ions' harmonic response, the stiffness and the Berry phases are by finite differences on the k-point (¼, ¼, ¼), and in HSE06 on those four points.", "definitions": "Permittivities are relative and at fixed strain, stiffnesses are at fixed field, and piezoelectric constants are the proper ones. All are those of one domain, with no part from moving walls, hopping defects or a change of phase. Axes 1, 2 and 3 are x, y and z, which lie along or near each cell's a, b and c. In the polar phase a is the long axis, and c points along the polarisation as counted from the fluorite structure. The tetragonal phase has a cell like the fluorite's, and its fourfold axis is that of its largest shift, which is usually a. d33f is along c, with the plane across it clamped. A mean is a third of the trace. The effective polar frequency is that at which one vibration with all the Born charges' strength would give the ions' part of the permittivity. The shifts are means along axis 3, for a field or a strain along it, and linearity is tested only there. Coordinations are Hoppe's effective ones.", "known_errors": ["Mean errors of r²SCAN+rVV10 against measurements at room temperature, with marks that were set beforehand: monoclinic and polar fluorites' static permittivity, 17% on 4 values (mark 25%); bulk yttria-stabilised zirconia's static permittivity, 21% on 4 values (mark 20%) and 44% on 1 change with doping, which misses; doped tetragonal and cubic films' static permittivity, 41% on 6 values (mark 25%), which misses; yttria-stabilised zirconia's optical permittivity, 9% on 1 value (mark 10%).", "For HfO2 and its alloys alone, the sizes were off by these amounts: static permittivity −31 to +145% (8 values).", "For ZrO2 and its alloys alone, the sizes were off by these amounts: static permittivity −11 to +27% (6 values); optical permittivity +9% (1 value).", "Laboratories differ by up to about half on these permittivities. Stiffnesses, piezoelectric constants, strained films and uncompensated vacancies weren't checked against measurements.", "Against denser k-meshes, in one or two doped cells, the semilocal permittivities, stiffnesses and e33 moved by 0.2% at most, and the shears' e by under 2%, but the one k-point splits tetragonal HfO2's two equal principal values by up to 6%.", "In 16 polar cells VASP, along our DFT code's patterns of shifts, differed on average by 2.9% in the ions' part of ε33, 3.7% in e33 and 0.6% in C33.", "In 3 doped hafnias, the standard deviation between two or three quasi-random arrangements was 0 to 2% in the monoclinic phase's mean static permittivity, 1 to 5% in the polar one's, 18 to 39% in the tetragonal one's and 7 to 43% in e33.", "In 5 doped zirconias, the standard deviation between two or three quasi-random arrangements was 0 to 1% in the monoclinic phase's mean static permittivity, 1 to 10% in the polar one's, 2 to 7% in the tetragonal one's and 3 to 32% in e33."], "doubts": ["Some of these results are doubtful; see the notes after them."], "phases": {"polar orthorhombic (Pca2₁)": {"mean_static_permittivity": {"r²SCAN+rVV10": 23.1, "r²SCAN": 24.0, "PBEsol": 24.5, "LDA": 23.0, "HSE06": 23.0}, "static_permittivity_11_22_33": {"r²SCAN+rVV10": [20.3, 25.1, 24.1], "r²SCAN": [20.8, 26.2, 25.0], "PBEsol": [21.5, 27.1, 24.9], "LDA": [20.3, 25.3, 23.2], "HSE06": [19.9, 25.0, 24.1]}, "mean_optical_permittivity": {"r²SCAN+rVV10": 4.9, "r²SCAN": 4.87, "PBEsol": 5.33, "LDA": 5.33, "HSE06": 4.55}, "e33_C_per_m2": {"r²SCAN+rVV10": -1.55, "r²SCAN": -1.42, "PBEsol": -1.46, "LDA": -1.63, "HSE06": -1.38}, "e31_C_per_m2": {"r²SCAN+rVV10": -1.71, "r²SCAN": -2.03, "PBEsol": -1.64, "LDA": -1.3, "HSE06": -2.07}, "e32_C_per_m2": {"r²SCAN+rVV10": -1.66, "r²SCAN": -1.68, "PBEsol": -1.58, "LDA": -1.52, "HSE06": -1.6}, "e15_C_per_m2": {"r²SCAN+rVV10": -0.25, "r²SCAN": -0.32, "PBEsol": -0.25, "LDA": -0.18, "HSE06": -0.33}, "e24_C_per_m2": {"r²SCAN+rVV10": 0.69, "r²SCAN": 0.68, "PBEsol": 0.73, "LDA": 0.75, "HSE06": 0.59}, "d33_pm_per_V": {"r²SCAN+rVV10": -2.4, "r²SCAN": -1.8, "PBEsol": -2.3, "LDA": -3.1, "HSE06": -1.7}, "d31_pm_per_V": {"r²SCAN+rVV10": -2.8, "r²SCAN": -4.3, "PBEsol": -2.8, "LDA": -1.3, "HSE06": -4.7}, "d32_pm_per_V": {"r²SCAN+rVV10": -2.3, "r²SCAN": -2.2, "PBEsol": -2.3, "LDA": -2.2, "HSE06": -1.8}, "d15_pm_per_V": {"r²SCAN+rVV10": -2.7, "r²SCAN": -3.7, "PBEsol": -2.9, "LDA": -1.8, "HSE06": -3.9}, "d24_pm_per_V": {"r²SCAN+rVV10": 7.5, "r²SCAN": 7.6, "PBEsol": 8.6, "LDA": 8.3, "HSE06": 6.3}, "d33f_pm_per_V": {"r²SCAN+rVV10": -4.05, "r²SCAN": -3.66, "PBEsol": -3.95, "LDA": -4.29, "HSE06": -3.47}, "C11_C22_C33_GPa": {"r²SCAN+rVV10": [384, 400, 384], "r²SCAN": [357, 398, 388], "PBEsol": [370, 384, 371], "LDA": [410, 403, 382], "HSE06": [354, 409, 399]}, "C23_C13_C12_GPa": {"r²SCAN+rVV10": [129, 113, 150], "r²SCAN": [128, 103, 137], "PBEsol": [128, 113, 147], "LDA": [136, 130, 168], "HSE06": [131, 100, 136]}, "C44_C55_C66_GPa": {"r²SCAN+rVV10": [92, 93, 132], "r²SCAN": [90, 86, 127], "PBEsol": [85, 87, 126], "LDA": [91, 96, 136], "HSE06": [93, 85, 127]}, "Hill_bulk_and_shear_moduli_GPa": {"r²SCAN+rVV10": [217, 113], "r²SCAN": [208, 110], "PBEsol": [211, 107], "LDA": [229, 114], "HSE06": [210, 112]}, "gap_eV": {"r²SCAN+rVV10": 4.2, "r²SCAN": 4.22, "PBEsol": 3.7, "LDA": 3.7, "HSE06": 5.39}, "lattice_constants_A": {"r²SCAN+rVV10": [5.254, 5.045, 5.068], "r²SCAN": [5.271, 5.056, 5.084], "PBEsol": [5.246, 5.039, 5.062], "LDA": [5.201, 5.002, 5.019], "HSE06": [5.261, 5.05, 5.078]}, "what_explains_them_in_r²SCAN+rVV10": {"volume_per_cation_site_A3": 33.59, "density_g_per_cm3": 8.25, "by_element": {"Y": {"coordination": 6.8, "bond_A": 2.258, "bader_charge_e": 2.25, "mean_born_charge_e": 4.02, "shift_against_O_pm_per_MV_per_cm": 0.86, "shift_against_O_pm_per_percent_of_strain": -1.68}, "Hf": {"coordination": 6.8, "bond_A": 2.133, "bader_charge_e": 2.73, "mean_born_charge_e": 5.25, "shift_against_O_pm_per_MV_per_cm": 0.76, "shift_against_O_pm_per_percent_of_strain": -1.11}, "Zr": {"coordination": 6.7, "bond_A": 2.144, "bader_charge_e": 2.69, "mean_born_charge_e": 5.33, "shift_against_O_pm_per_MV_per_cm": 0.79, "shift_against_O_pm_per_percent_of_strain": -1.12}, "Ta": {"coordination": 6.6, "bond_A": 2.046, "bader_charge_e": 3.04, "mean_born_charge_e": 6.24, "shift_against_O_pm_per_MV_per_cm": 0.68, "shift_against_O_pm_per_percent_of_strain": -1.03}, "O": {"coordination": 3.4, "bond_A": 2.136, "bader_charge_e": -1.35, "mean_born_charge_e": -2.64}}, "largest_shear_stress_that_the_held_shape_leaves_GPa": 0.2, "anions'_mean_polar_shift_A": 0.287, "effective_polar_frequency_per_cm": 307, "ions'_part_of_the_permittivity_33": {"linear": 19.2, "between fields of ±1 MV/cm": 19.2}, "with_the_ions_clamped": {"e33_C_per_m2": 0.64, "C33_GPa": 437}, "ions'_part_of_e33_C_per_m2": {"linear": -2.19, "between strains of ±0.5%": -2.2}}}, "tetragonal (P4₂/nmc)": {"mean_static_permittivity": {"r²SCAN+rVV10": 92.1, "r²SCAN": 89.5, "PBEsol": 83.0, "LDA": 51.1, "HSE06": 71.3}, "static_permittivity's_principal_values": {"r²SCAN+rVV10": [18.3, 103.0, 155.1], "r²SCAN": [18.3, 108.8, 141.4], "PBEsol": [19.5, 109.0, 120.5], "LDA": [19.8, 64.2, 69.3], "HSE06": [18.7, 93.4, 101.9]}, "mean_optical_permittivity": {"r²SCAN+rVV10": 4.93, "r²SCAN": 4.9, "PBEsol": 5.38, "LDA": 5.4, "HSE06": 4.59}, "Hill_bulk_and_shear_moduli_GPa": {"r²SCAN+rVV10": [190, 53]}, "gap_eV": {"r²SCAN+rVV10": 4.45, "r²SCAN": 4.46, "PBEsol": 3.95, "LDA": 3.87, "HSE06": 5.66}, "lattice_constants_A": {"r²SCAN+rVV10": [5.196, 5.071, 5.067], "r²SCAN": [5.225, 5.083, 5.08], "PBEsol": [5.18, 5.064, 5.06], "LDA": [5.112, 5.025, 5.02], "HSE06": [5.205, 5.074, 5.071]}, "share_of_Hf_and_Zr_with_eight_bonds_of_those_that_vacancies_allow": {"r²SCAN+rVV10": 1.0, "r²SCAN": 1.0, "PBEsol": 1.0, "LDA": 1.0, "HSE06": 1.0}, "what_explains_them_in_r²SCAN+rVV10": {"volume_per_cation_site_A3": 33.38, "density_g_per_cm3": 8.301, "by_element": {"Y": {"coordination": 7.7, "bond_A": 2.295, "bader_charge_e": 2.26, "mean_born_charge_e": 3.98, "shift_against_O_pm_per_MV_per_cm": 3.41}, "Hf": {"coordination": 6.6, "bond_A": 2.14, "bader_charge_e": 2.74, "mean_born_charge_e": 5.33, "shift_against_O_pm_per_MV_per_cm": 4.0}, "Zr": {"coordination": 6.7, "bond_A": 2.152, "bader_charge_e": 2.7, "mean_born_charge_e": 5.41, "shift_against_O_pm_per_MV_per_cm": 3.74}, "Ta": {"coordination": 4.5, "bond_A": 1.942, "bader_charge_e": 3.0, "mean_born_charge_e": 6.13, "shift_against_O_pm_per_MV_per_cm": 6.86}, "O": {"coordination": 3.3, "bond_A": 2.142, "bader_charge_e": -1.36, "mean_born_charge_e": -2.67}}, "anions'_mean_tetragonal_shift_along_a_b_c_A": [0.26, 0.04, 0.0], "effective_polar_frequency_per_cm": 141, "ions'_part_of_the_permittivity_33": {"linear": 104.7, "between fields of ±1 MV/cm": 96.9}}}, "monoclinic (P2₁/c)": {"mean_static_permittivity": {"r²SCAN+rVV10": 18.7, "r²SCAN": 19.1, "PBEsol": 19.6, "LDA": 18.7, "HSE06": 18.3}, "static_permittivity's_principal_values": {"r²SCAN+rVV10": [15.3, 19.6, 21.3], "r²SCAN": [15.7, 19.9, 21.7], "PBEsol": [16.0, 20.4, 22.5], "LDA": [15.2, 19.4, 21.4], "HSE06": [15.4, 18.9, 20.7]}, "mean_optical_permittivity": {"r²SCAN+rVV10": 4.75, "r²SCAN": 4.71, "PBEsol": 5.14, "LDA": 5.15, "HSE06": 4.39}, "Hill_bulk_and_shear_moduli_GPa": {"r²SCAN+rVV10": [175, 98]}, "gap_eV": {"r²SCAN+rVV10": 4.12, "r²SCAN": 4.08, "PBEsol": 3.57, "LDA": 3.58, "HSE06": 5.22}, "lattice_constants_A": {"r²SCAN+rVV10": [5.273, 5.113, 5.212], "r²SCAN": [5.314, 5.138, 5.207], "PBEsol": [5.284, 5.117, 5.197], "LDA": [5.228, 5.071, 5.165], "HSE06": [5.317, 5.144, 5.188]}, "what_explains_them_in_r²SCAN+rVV10": {"angles_deg": [90.0, 90.0, 99.1], "volume_per_cation_site_A3": 34.69, "density_g_per_cm3": 7.988, "by_element": {"Y": {"coordination": 6.8, "bond_A": 2.25, "bader_charge_e": 2.24, "mean_born_charge_e": 3.95, "shift_against_O_pm_per_MV_per_cm": 0.46}, "Hf": {"coordination": 6.7, "bond_A": 2.128, "bader_charge_e": 2.72, "mean_born_charge_e": 5.19, "shift_against_O_pm_per_MV_per_cm": 0.53}, "Zr": {"coordination": 6.7, "bond_A": 2.14, "bader_charge_e": 2.68, "mean_born_charge_e": 5.26, "shift_against_O_pm_per_MV_per_cm": 0.54}, "Ta": {"coordination": 6.6, "bond_A": 2.045, "bader_charge_e": 3.04, "mean_born_charge_e": 6.24, "shift_against_O_pm_per_MV_per_cm": 0.57}, "O": {"coordination": 3.4, "bond_A": 2.134, "bader_charge_e": -1.35, "mean_born_charge_e": -2.61}}, "largest_shear_stress_that_the_held_shape_leaves_GPa": 0.3, "effective_polar_frequency_per_cm": 345, "ions'_part_of_the_permittivity_33": {"linear": 14.8, "between fields of ±1 MV/cm": 14.8}}}}, "changes": {"from": "Hf0.5Zr0.5O2, stress-free", "the polar phase's mean static permittivity": {"r²SCAN+rVV10": 0.2, "r²SCAN": 0.4, "PBEsol": 0.3, "LDA": 0.3, "HSE06": 0.3, "methods_agree_on_the_sign": "too close to tell"}, "the polar phase's e33, in C/m²": {"r²SCAN+rVV10": -0.03, "r²SCAN": -0.05, "PBEsol": -0.02, "LDA": -0.02, "HSE06": -0.03, "methods_agree_on_the_sign": "yes"}, "the polar phase's d33 with its plane clamped, in pm/V": {"r²SCAN+rVV10": -0.17, "r²SCAN": -0.18, "PBEsol": -0.13, "LDA": -0.13, "HSE06": -0.15, "methods_agree_on_the_sign": "yes"}, "the tetragonal phase's mean static permittivity": {"r²SCAN+rVV10": 31.9, "r²SCAN": 12.2, "PBEsol": 19.6, "LDA": 4.9, "HSE06": 8.4, "methods_agree_on_the_sign": "yes"}, "the monoclinic phase's mean static permittivity": {"r²SCAN+rVV10": 0.2, "r²SCAN": 0.3, "PBEsol": 0.2, "LDA": 0.2, "HSE06": 0.2, "methods_agree_on_the_sign": "too close to tell"}}, "r²SCAN+rVV10_structure_of_the_polar_phase": {"cell_A": [[10.508, 0.0, 0.0], [0.0, 10.09, 0.0], [0.0, 0.0, 10.137]], "fractional_positions": {"Y": "0.9875 0.9929 0.9994", "Hf": "0.9832 0.9908 0.5000; 0.0152 0.7602 0.2504; 0.9839 0.4907 0.4996; 0.0172 0.2575 0.7474; 0.7337 0.7581 0.5000; 0.7337 0.2585 0.4992; 0.5146 0.7574 0.7477; 0.5158 0.7595 0.2494; 0.4835 0.4920 0.0001; 0.4832 0.4935 0.4990; 0.5163 0.2588 0.7514; 0.2661 0.9901 0.2496; 0.2347 0.7582 0.9995; 0.2329 0.7589 0.4985; 0.2332 0.2598 0.0020", "Zr": "0.0159 0.7579 0.7486; 0.9858 0.4918 0.0004; 0.0170 0.2584 0.2501; 0.7657 0.9909 0.7490; 0.7656 0.9913 0.2522; 0.7361 0.7600 0.0034; 0.7652 0.4923 0.2497; 0.7328 0.2576 0.0022; 0.4844 0.9912 0.9993; 0.4843 0.9920 0.5008; 0.5138 0.2592 0.2509; 0.2651 0.9895 0.7513; 0.2665 0.4900 0.7498; 0.2654 0.4935 0.2508; 0.2349 0.2575 0.4994", "Ta": "0.7668 0.4899 0.7506", "O": "0.8640 0.8488 0.8699; 0.8828 0.8545 0.6225; 0.8674 0.8548 0.3773; 0.8766 0.8479 0.1301; 0.9297 0.5828 0.8108; 0.8131 0.5869 0.5765; 0.9332 0.5911 0.3224; 0.8157 0.5875 0.0662; 0.8602 0.3595 0.8701; 0.8822 0.3571 0.6264; 0.8649 0.3568 0.3765; 0.8839 0.3572 0.1241; 0.9284 0.0935 0.8072; 0.8137 0.0882 0.5631; 0.9353 0.0886 0.3196; 0.8097 0.0935 0.0758; 0.6161 0.8869 0.8736; 0.6331 0.8923 0.6240; 0.6160 0.8923 0.3757; 0.6312 0.8958 0.1254; 0.6861 0.6484 0.8115; 0.5657 0.6605 0.5675; 0.6844 0.6613 0.3198; 0.5675 0.6591 0.0699; 0.6193 0.3998 0.8717; 0.6396 0.3978 0.6290; 0.6155 0.3952 0.3778; 0.6313 0.3953 0.1249; 0.6799 0.1589 0.8213; 0.5658 0.1634 0.5708; 0.6824 0.1617 0.3214; 0.5620 0.1630 0.0678; 0.3682 0.8522 0.8742; 0.3831 0.8529 0.6245; 0.3658 0.8549 0.3742; 0.3848 0.8549 0.1245; 0.4349 0.5900 0.8197; 0.3160 0.5901 0.5679; 0.4352 0.5911 0.3200; 0.3184 0.5907 0.0683; 0.3688 0.3541 0.8746; 0.3875 0.3562 0.6241; 0.3663 0.3574 0.3749; 0.3822 0.3562 0.1240; 0.4337 0.0890 0.8167; 0.3156 0.0884 0.5687; 0.4341 0.0886 0.3190; 0.3147 0.0883 0.0686; 0.1232 0.8866 0.8698; 0.1323 0.8935 0.6224; 0.1158 0.8956 0.3751; 0.1395 0.8871 0.1293; 0.1807 0.6531 0.8222; 0.0660 0.6589 0.5673; 0.1830 0.6614 0.3199; 0.0640 0.6618 0.0681; 0.1153 0.3905 0.8749; 0.1333 0.3939 0.6243; 0.1156 0.3954 0.3760; 0.1347 0.4017 0.1248; 0.1815 0.1577 0.8222; 0.0652 0.1606 0.5689; 0.1859 0.1599 0.3199; 0.0707 0.1723 0.0745"}}, "notes_on_the_results": {"doubts": ["The methods disagree widely on the tetragonal phase's mean static permittivity: from 51.1 to 92.1."]}, "run_times": ["one phase's search with PET-MAD, and its r²SCAN+rVV10 relaxations in our DFT code, 6 runs (96 atoms): 143 to 877 s each on 8 vCPUs (AMD EPYC).", "r²SCAN+rVV10 relaxations and responses to fields and strains, for 3 phases, in our DFT code (96 atoms): 3,582 s on 16 vCPUs (AMD EPYC).", "the phases relaxed again in r²SCAN, in our DFT code, with steps from PET-MAD (96 atoms): 265 s on 8 vCPUs (AMD EPYC).", "r²SCAN relaxations and responses to fields and strains, for 3 phases, in our DFT code (96 atoms): 1,972 s on 16 vCPUs (AMD EPYC).", "the phases relaxed again in PBEsol, in our DFT code, with steps from PET-MAD (96 atoms): 123 s on 8 vCPUs (AMD EPYC).", "PBEsol relaxations and responses to fields and strains, for 3 phases, in our DFT code (96 atoms): 1,186 s on 16 vCPUs (AMD EPYC).", "the phases relaxed again in LDA, in our DFT code, with steps from PET-MAD (96 atoms): 151 s on 8 vCPUs (AMD EPYC).", "LDA relaxations and responses to fields and strains, for 3 phases, in our DFT code (96 atoms): 1,130 s on 16 vCPUs (AMD EPYC).", "HSE06 relaxations and responses to fields and strains, for 3 phases, in our DFT code (96 atoms): 421 s on one H200."]}